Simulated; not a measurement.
{"formula": "BaAuZnGe2", "space_group": "I-4m2", "property": "Mössbauer parameters", "of": {"nucleus": "197Au"}, "method": {"name": "r²SCAN", "program": "dft", "known_error": "Those of linear gold(I) were 11 to 38% too small, and those of square-planar gold(III) up to 1.9 mm/s off, most of all where the measured one is near zero."}, "notes": ["Spin–orbit coupling is left out, which can move the gradients at and beside Au. In our tests it moved some heavy elements' by next to nothing, and Bi's in Bi₂Se₃ by over half.", "The line was fitted to shifts from −1.47 to +2.45 mm/s, so one outside that range may be further off."], "structure": {"cell": {"a": 4.535, "c": 10.772}, "sites": [["Ba", "2a", 0, 0, 0], ["Au", "2c", 0, 0.5, 0.25], ["Zn", "2d", 0, 0.5, 0.75], ["Ge", "4e", 0, 0, 0.3783]], "relaxed_in": "r²SCAN", "starting_structure": "a calculated one from the Alexandria database"}, "values": {"sites": {"Au": {"isomer_shift_mm_per_s": null, "quadrupole_splitting_mm_per_s": -0.8, "Vzz_1e21_V_per_m2": -7.52, "asymmetry": 0, "Vzz_axis": "along c"}}}, "ground_state": {"method": "r²SCAN", "program": "dft", "energy_above_hull_meV_per_atom": 25, "magnetic_order": "none"}, "notes_on_the_results": {"notes": ["The parameters are for atoms at rest. Velocities are for the γ ray of 77.3 keV. The splitting has the sign of eQVzz, for the ground level's tabulated quadrupole moment Q of +547 mb (Stone, IAEA, INDC(NDS)-0833, 2021).", "At Au the isomer shift comes out as +2.53 mm/s.", "By Löwdin's projections in the DFT code, Au's d orbitals hold 9.63 electrons, and dxy + dx²−y² − (dxz + dyz)/2 − dz² is +0.02, with z along the axis of Vzz. These counts move charge from anions to cations, so they compare only between sites with like neighbours, and to about 0.03 electron. A positive imbalance makes Vzz more positive, but uneven p orbitals, which aren't counted, often outweigh it.", "The isomer shift is against a source in Pt, from the density at the nucleus by a straight line that is fitted to the measured shifts of 12 sites. It misses those by nearly a fifth of their range, so the shift isn't given as a value."]}, "run_times": {"this_property": ["r²SCAN single point with electric field gradients (5 atoms, 3,888 k-points): 70 s on 4 vCPUs (Intel Xeon).", "r²SCAN single point with electric field gradients on a coarser k-mesh as a check (5 atoms, 1,600 k-points): 39 s on 4 vCPUs (Intel Xeon).", "r²SCAN single point (5 atoms, 864 k-points): 26 s on 4 vCPUs (AMD EPYC).", "Together these used 9.0 vCPU-minutes."]}}